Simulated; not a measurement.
{"formula": "Y2Bi2O", "space_group": "C2/m", "property": "band gap", "method": {"name": "HSE06, without phonons or spin–orbit coupling, but for the values that name the coupling", "program": "dft", "known_error": "In our tests HSE06 closed several narrow gaps, of up to 0.3 eV, and an optical one of 0.75 eV. A zero can also be false where the real crystal has a lower symmetry."}, "notes": ["The calculation keeps the crystal's symmetry, so it could miss a gap that needs orbitals or charges to order, or atoms to pair."], "structure": {"cell": {"a": 13.228, "b": 4.113, "c": 11.199, "beta": 123.16}, "sites": [["Y", "4i", 0.0338, 0, 0.1951], ["Y", "4i", 0.1961, 0, 0.5804], ["Bi", "4i", 0.3612, 0, 0.936], ["Bi", "4i", 0.4489, 0, 0.3371], ["O", "4i", 0.2127, 0, 0.3935]], "relaxed_in": "r²SCAN+rVV10", "starting_structure": "a calculated one from the Alexandria database"}, "values": {"band_gap_eV": 0.0, "band_gap_with_spin_orbit_eV": 0.0}, "ground_state": {"method": "r²SCAN+rVV10", "program": "dft", "energy_above_hull_meV_per_atom": 94, "band_gap_eV": 0.0, "band_gap_with_spin_orbit_eV": 0.0, "magnetic_order": "none"}, "notes_on_the_results": {"notes": ["When HSE06 is made self-consistent with spin–orbit coupling, there is still no gap.", "The remaining notes are on the crystal's structure and ground state.", "Spin–orbit coupling takes the ground state's density of states at the Fermi level from 0.22 to 0.27 per eV per atom."]}, "run_times": {"this_property": ["HSE06 single point with band energies (10 atoms, 81 k-points, bands at 11 k-points): 2.9 min on 16 vCPUs (AMD EPYC).", "r²SCAN+SOC single point with band energies (10 atoms, 108 k-points, with a search for the band edges over many further k-points): 24 s on 16 vCPUs (AMD EPYC).", "HSE06+SOC single point with band energies (10 atoms, 81 k-points, bands at 5 k-points): 20 min on 32 vCPUs (AMD EPYC).", "r²SCAN single point (10 atoms, 36 k-points): 8 s on 4 vCPUs (AMD EPYC).", "r²SCAN single point (10 atoms, 400 k-points): 14 s on 16 vCPUs (AMD EPYC).", "r²SCAN single point with band energies (10 atoms, 180 k-points, bands at 239 k-points): 20 s on 16 vCPUs (AMD EPYC).", "Together these used 12 vCPU-hours."]}}